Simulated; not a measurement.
{"formula": "Sr2Zn3AlSn4", "space_group": "P-4m2", "property": "plasma frequency and Fermi velocity", "method": {"name": "r²SCAN", "program": "The DFT code and BoltzTraP2 26.3.1", "known_error": "In our tests on 28 metals, its plasma frequencies missed the measured ones by 13% in the median and were mostly too high, most of all in the magnets Fe and FeSn, at 1.7 and 2.6 times the measured."}, "notes": ["BoltzTraP2 interpolated the bands from 9744 irreducible k-points. The sums over the Fermi surface are at 300 K, without spin–orbit coupling. The plasma frequency is Drude's, unscreened. All electrons are taken to have one mean free path λ, which isn't calculated. Correlations that make electrons heavier are left out."], "values": {"plasma_frequency_eV": 4.58, "rms_fermi_velocity_1e5_m_per_s": 9.87, "resistivity_times_mean_free_path_1e-16_ohm_m2": 26.5, "lowest_plasma_frequency_eV": 0.83, "highest_plasma_frequency_eV": 5.58, "resistivity_times_mean_free_path_along_best_axis_1e-16_ohm_m2": 18.0, "resistivity_times_mean_free_path_along_worst_axis_1e-16_ohm_m2": 416}, "structure": {"cell": {"a": 4.706, "c": 11.186}, "sites": [["Sr", "2g", 0, 0.5, 0.2505], ["Zn", "1a", 0, 0, 0], ["Zn", "2g", 0, 0.5, 0.6331], ["Al", "1b", 0.5, 0.5, 0], ["Sn", "1c", 0.5, 0.5, 0.5], ["Sn", "1d", 0, 0, 0.5], ["Sn", "2g", 0, 0.5, 0.8675]], "relaxed_in": "r²SCAN", "starting_structure": "a calculated one from the Alexandria database"}, "ground_state": {"method": "r²SCAN", "program": "dft", "energy_above_hull_meV_per_atom": 20, "magnetic_order": "none"}, "notes_on_the_results": {"notes": ["The plasma frequency is 5.58 eV in the ab plane and 0.83 along c, with a root mean square of 4.58. On their own k-mesh, these sums have 0.20 states per eV and atom at the Fermi level.", "The resistivity times λ is 18.0 × 10⁻¹⁶ Ω m² in the ab plane and 416 along c, with a harmonic mean of 26.5."]}, "run_times": {"this_property": ["r²SCAN single point with band energies (10 atoms, 196 k-points, bands at 40 k-points): 29 s on 4 vCPUs (AMD EPYC).", "r²SCAN single point with band energies, 16 runs (10 atoms, 196 k-points): from 13 s (bands at 92 k-points) to 1.7 min (bands at 2,436 k-points) on 16 vCPUs (AMD EPYC), summing to 12 min.", "BoltzTraP2, band interpolation and Boltzmann transport, 5 runs (10 atoms, 5 bands): from 5 s (40 irreducible k-points) to 15 s (1,350 irreducible k-points) on 4 vCPUs (AMD EPYC), summing to 47 s.", "BoltzTraP2, band interpolation and Boltzmann transport, 2 runs (10 atoms, 5 bands): 95 s (3,570 irreducible k-points) and 8.2 min (9,744 irreducible k-points) on 32 vCPUs (AMD EPYC).", "Together these used 8.6 vCPU-hours."]}}